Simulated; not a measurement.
{"formula": "CaLaCuGe", "space_group": "F-43m", "property": "Bader charges", "method": {"name": "r²SCAN, with Bader's analysis of the density", "program": "our DFT code", "known_error": "In our tests on over 100 crystals, our DFT code's and VASP's mean charges of an element differed by 0.01 e in the median, and by about 0.3 e at most, in perchlorates, where our DFT code's match a calculation with all the electrons."}, "notes": ["A Bader charge is not an oxidation state: in a salt it's usually smaller, and in an alloy it also counts how the atoms share the space.", "Our own script averages the atoms' charges, and gives any maximum of the density on a bond between two like atoms of a non-metal or metalloid to those atoms.", "Electrons between the atoms, as in an electride, count as an atom's unless the density has a maximum there."], "structure": {"cell": {"a": 7.292}, "sites": [["Ca", "4a", 0, 0, 0], ["La", "4b", 0.5, 0.5, 0.5], ["Cu", "4c", 0.25, 0.25, 0.25], ["Ge", "4d", 0.75, 0.75, 0.75]], "relaxed_in": "r²SCAN", "starting_structure": "a calculated one from the Alexandria database"}, "values": {"mean_charges_e": {"Ca": 1.34, "La": 1.34, "Cu": -0.96, "Ge": -1.72}, "mean_basin_volumes_Å3": {"Ca": 14.4, "La": 23.9, "Cu": 25.3, "Ge": 33.3}}, "ground_state": {"method": "r²SCAN", "program": "our DFT code", "energy_above_hull_meV_per_atom": 117, "magnetic_order": "none"}, "run_times": {"this_property": ["Our DFT code, r²SCAN single point with Bader charges (4 atoms, 13×13×13 k-mesh): 9 s on 4 vCPUs (AMD EPYC)."]}}